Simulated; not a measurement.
{"formula": "Rb2CaCdP2", "space_group": "Ibam", "property": "refractive index and optical absorption", "method": {"name": "r²SCAN+rVV10 by independent particles, moved to HSE06's gap, without excitons, local fields, phonons or spin–orbit coupling", "program": "dft", "known_error": "In our tests on 54 crystals with direct gaps over 1.2 eV, it missed the refractive index measured below the gap by 3% on average, while Abbe numbers were about a quarter too high, and absorption near the edge was often only half the measured."}, "notes": ["The onsets share the error of HSE06's gap. In our tests on 150 semiconductors to which it gave 1 to 4 eV, HSE06 missed the measured gap by 0.3 eV on average, and was up to about 1 eV too narrow in ionic ones.", "The remaining notes are on the crystal's structure and ground state.", "The gap in r²SCAN+rVV10 is typically 20 to 30% too narrow, by our tests."], "caution": "Some of these results are doubtful; see the notes after them.", "values": {"refractive_index_at_long_wavelengths": 2.53, "electronic_permittivity": 6.42, "refractive_index_at_589_nm": 3.01, "refractive_index_at_589_nm_by_polarisation": {"along a": 3.02, "along b": 2.86, "along c": 3.15}, "birefringence_at_long_wavelengths": 0.146, "birefringence_at_589_nm": 0.284, "abbe_number": null, "onset_of_direct_absorption_at_1_per_μm_eV": 2.1, "onset_above_band_gap_eV": 0.34, "onset_of_direct_absorption_at_10_per_μm_eV": 2.69, "direct_absorption_at_589_nm_per_μm": 1.0, "efficiency_of_an_ideal_solar_cell_0.5_μm_thick_by_direct_absorption_percent": 16.7}, "structure": {"cell": {"a": 6.699, "b": 15.554, "c": 6.793}, "sites": [["Rb", "8j", 0.2284, 0.3183, 0], ["Ca", "4a", 0, 0, 0.25], ["Cd", "4b", 0.5, 0, 0.25], ["P", "8j", 0.2371, 0.5928, 0]], "relaxed_in": "r²SCAN+rVV10", "starting_structure": "a calculated one from the Alexandria database"}, "ground_state": {"method": "r²SCAN+rVV10", "program": "dft", "energy_above_hull_meV_per_atom": 0, "magnetic_order": "none"}, "notes_on_the_results": {"notes": ["Every transition is moved up by 0.29 eV, which makes the least direct gap 2.04 eV, as in HSE06. The band gap in HSE06 is 1.76 eV, and without phonons nothing is absorbed between the two.", "The transition across r²SCAN+rVV10's least direct gap, at Γ, is allowed: its Kane energy 2|p|²/m is 2.28 eV, as a mean over polarisations (0.00 along a, 0.00 along b and 6.8 along c). Another strong transition lies only 0.06 eV higher, and isn't counted.", "Some polarisation reaches 1 per μm at 2.05 eV, and at 2.21 eV all of them do, a spread of 0.16 eV. By axis, it is first reached at 2.12 eV along a, 2.21 eV along b and 2.05 eV along c.", "Up to 9 eV, the mean ε₂, smoothed by 0.1 eV, has peaks of 10 at 3.8 eV and 9.6 at 4.8 eV.", "Light of 589 nm lies above the direct gap, so the index there is the real part of a complex one, which we haven't tested and which can change fast with the wavelength. The mean index rises by 0.3908 from 656 to 486 nm, for an Abbe number of 5.2, which doesn't count, since the crystal absorbs at or near those wavelengths.", "Sunlight (AM1.5G) offers 20.7 mA/cm² above the band gap of 1.76 eV, of which a film 500 nm thick on a mirror, with no reflection at its front, absorbs 12.5 by direct transitions. With only the radiative loss of a perfect absorber with that gap, a film's efficiency would be 16.7%."]}, "run_times": {"this_property": ["HSE06 single point with band energies (12 atoms, 48 k-points, bands at 4 k-points): 17 s on 16 vCPUs (AMD EPYC).", "r²SCAN+rVV10 single point with independent-particle optics (12 atoms, 48 k-points, 131 bands, k·p interpolation between the k-points): 77 s on 4 vCPUs (AMD EPYC).", "r²SCAN+rVV10 single point with independent-particle optics (12 atoms, 48 k-points, 1 k-point for the optics, 33 empty bands): 37 s on 4 vCPUs (AMD EPYC).", "Together these used 12 vCPU-minutes."]}}